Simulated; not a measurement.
{"fragment": "SiHCl3", "formula": "SiHCl3", "face": "HfSi(210)", "about": "Part of a network of reactions for the thermal atomic layer deposition of HfSi on itself. The slab was cut from the crystal at rev-vdW-DF2's lattice (a = 6.878, b = 3.778, c = 5.234 Å), and is 6.0 Å thick, with its lowest 42% of atoms held and Si outermost. In rev-vdW-DF2 it had the lowest surface energy of 39 endings of 9 low-index faces that aren't polar, each in its smallest cell, at chemical potentials midway between those of the film's equilibria with its two neighbouring solids. In rev-vdW-DF2's tests of this slab with Cl, CO and an adatom, a finer k-mesh than the energies' moved an energy of adsorption by up to 0.004 eV (0.2%), a wider cell (where the site was the same) by 0.009 eV (0.5%), and more held layers by 0.07 eV (4.1%), where the percentages are of those energies' mean size.", "method": "Plane-wave PAW DFT. rev-vdW-DF2 made the structures and vibrations, from starts that learned potentials proposed, and r²SCAN+rVV10, optB88-vdW and RPBE are single points on those structures. optB88-vdW is close kin to rev-vdW-DF2, so their agreement shows little, and RPBE has no dispersion, so it binds large fragments too weakly. A star marks what is adsorbed. Each fragment is alone in its cell on a clean face, where a film that grows is crowded and rough. Energies are electronic, with no zero-point energy unless they say so. The slab is Hf24Si24, with its lowest 20 atoms held, in a cell of 1.07 nm² by 22.5 Å, with a dipole correction. Its k-mesh is 2×2 shifted for structures and 3×3 for energies, which are extrapolated from a Gaussian smearing of 0.2 eV. Each energy had a search for lower electronic states. rev-vdW-DF2's also tested for a magnet, and the other methods have spin only where it found one. Free molecules and solids were relaxed in rev-vdW-DF2 too, in cells and meshes of their own, and each method has one cutoff for them and the slab. Atoms count as bonded within 1.22 times the sum of their covalent radii plus 0.1 Å, and hollows of different stacking aren't told apart. Wavenumbers are with the slab held still, so by the reduced mass the stretch of a bond to one of its atoms is too low, by up to about half where that atom is much the lighter.", "search": "The learned potential PET-MAD relaxed 112 starts, which were made by bringing the free molecule down onto the face, and as that could put its centre on the slab, 48 more that were docked. It then tried 64 changes to the lowest. Another learned potential relaxed 144 more starts. DFT relaxed 3 of the proposed structures.", "known_errors": ["Against 9 binding energies of H, O and small molecules on Ru, Rh and Ir, derived from measurements, the mean absolute error was 0.33 eV (29% of the mean size) in rev-vdW-DF2, 0.49 (43%) in r²SCAN+rVV10, 0.33 (29%) in optB88-vdW and 0.29 (25%) in RPBE. In rev-vdW-DF2, all of them were too strong. RPBE's error is mostly that of NH₃ and two alkanes, which it binds too weakly or not at all. In rev-vdW-DF2, 7 differences between them of over 0.2 eV (0.61 on average) were 25% off, and 100% had the right sign. So rev-vdW-DF2 missed our pass mark (0.2 eV and 25%, with differences under 50% off and 85% right in sign). Trends between faces are barely tested. No measured case had a halogen, a precursor or a large ligand, or was on Mo or a compound.", "A random 75 early fragments were searched again, about three times as hard and from another seed. In rev-vdW-DF2 that found a state over 0.1 eV lower (3% of a mean formation energy) in 6 of them, by at most 0.8 eV. The larger ones among them had had about 50 to 65 starts on PET-MAD, where later ones have 112."], "first_starts_that_became_something_else_on_PET-MAD": {"SiHCl2* + Cl*": 10, "SiCl3* + H*": 3}, "adsorption_energy_eV": {"reaction": "SiHCl3(g) → SiHCl3*", "rev-vdW-DF2": -1.71, "r²SCAN+rVV10": -1.72, "optB88-vdW": -1.68, "RPBE": -0.52, "range": "1.20 eV, 85% of their mean size (0.04 eV without RPBE)", "signs": "agree"}, "formation_energy_eV": {"reaction": "3 HCl(g) + SiH4(g) → SiHCl3* + 3 H2(g)", "rev-vdW-DF2": -4.13, "r²SCAN+rVV10": -4.25, "optB88-vdW": -4.18, "RPBE": -2.66, "range": "1.59 eV, 42% of their mean size (0.12 eV without RPBE)", "signs": "agree"}, "desorption": {"about": "Whole, by detailed balance with an ideal gas, assuming that every collision sticks with no barrier, on 15 sites a nm². It may react sooner. The adsorbate's atoms vibrate harmonically on a rigid slab, with imaginary modes and those under 50 cm⁻¹ raised to that, which understates the entropy of what is loosely bound.", "°C": [200, 300, 400], "rev-vdW-DF2_zero_point_change_on_adsorbing_eV": -0.04, "free_energy_of_adsorption_at_10_Pa_eV": {"rev-vdW-DF2": [-0.47, -0.22, 0.03], "r²SCAN+rVV10": [-0.48, -0.22, 0.03], "optB88-vdW": [-0.44, -0.19, 0.06], "RPBE": [0.72, 0.97, 1.22]}, "log10_rate_constant_per_s": {"rev-vdW-DF2": [-1.2, 1.9, 4.0], "r²SCAN+rVV10": [-1.2, 1.8, 4.0], "optB88-vdW": [-0.9, 2.1, 4.2], "RPBE": [11.5, 12.4, 12.9], "range": [12.7, 10.6, 8.9], "range_without_RPBE": [0.3, 0.3, 0.2]}}, "in_rev-vdW-DF2": {"bonded": "Cl to 1 Hf (×2); Si to 2 Hf; H to 1 Hf", "bonds_to_the_slab_Å": {"Cl1–Hf(s)": [2.58], "Si2–Hf(s)": [2.61, 3.07], "H3–Hf(s)": [1.95], "Cl5–Hf(s)": [2.79]}, "own_bonds_Å": {"Cl1–Si2": 2.33, "Si2–H3": 1.69, "Si2–Cl4": 2.08, "Si2–Cl5": 2.25}, "bader_charge_e": -1.02, "bader_charges_e": {"Cl1": -0.67, "Si2": 1.64, "H3": -0.55, "Cl4": -0.72, "Cl5": -0.71}, "work_function_eV": {"clean": 4.4, "with_it": 4.84}, "d_band_centre_of_the_bonded_atoms_when_clean_eV": 1.4, "largest_move_of_a_slab_atom_Å": 0.19, "wavenumbers_cm-1": "52 56 72 113 146 147 176 188 216 298 325 500 525 1080 1433", "poses_and_their_eV_above_it_on_the_structures_mesh": [["Cl to 1 Hf (×2); Si to 2 Hf; H to 1 Hf", 0.0], ["Si to 2 Hf; H to 1 Hf; Cl to 1 Hf (×2)", 0.04]], "structure_Å": "Cl1 0.00 0.00 2.23; Si2 0.80 2.10 1.62; H3 1.56 3.46 0.98; Cl4 2.00 2.26 3.31; Cl5 -1.00 3.28 2.26; Hf(s) 0.61 -0.33 -0.25; Hf(s) 1.28 2.83 -0.85; Hf(s) -1.73 4.23 -0.26"}, "doubts": ["Some of these results are doubtful; see the notes after them."], "notes_on_the_results": {"doubts": ["In DFT 1 of its 3 starts didn't stay whole, and the lowest of those became SiHCl2* + Cl*, so this minimum may be a high and short-lived one, whose energy is no guide to how strongly the face binds it."]}, "run_times": ["a search for a fragment's poses with the learned potential PET-MAD (53 atoms): 322 s on 16 vCPUs (AMD EPYC).", "relaxations with a learned potential, and not DFT (53 atoms): 18 s on one shared H100.", "rev-vdW-DF2 relaxation of a slab, 4 runs (48 to 53 atoms): 60 to 156 s each on 16 vCPUs (Intel Xeon).", "rev-vdW-DF2 single point on a slab, with a search for lower electronic states, 3 runs (48 to 53 atoms): 25 to 248 s each on 16 vCPUs (AMD EPYC, Intel Xeon).", "r²SCAN+rVV10 single point on a slab, with a search for lower electronic states, 2 runs (48 to 53 atoms): 90 to 268 s each on 16 vCPUs (AMD EPYC, Intel Xeon).", "optB88-vdW single point on a slab, with a search for lower electronic states, 2 runs (48 to 53 atoms): 40 to 50 s each on 16 vCPUs (AMD EPYC).", "RPBE single point on a slab, with a search for lower electronic states, 2 runs (48 to 53 atoms): 24 to 32 s each on 16 vCPUs (AMD EPYC).", "rev-vdW-DF2 force constants of an adsorbate by finite differences in the DFT code (53 atoms): 363 s on 16 vCPUs (AMD EPYC)."]}